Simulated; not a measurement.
{"formula": "Hf2Pd2GaBi", "space_group": "I-42d", "property": "band gap under pressure", "method": {"name": "r²SCAN, from cells of slightly less and more volume with the shape and atoms relaxed, at 0 K", "program": "dft", "known_error": "In our tests of r²SCAN on nine mostly stiff crystals without moments, the gap's dE/d ln V was on average 1.0 eV from the measured one and its dE/dP 7 meV per GPa, though a soft crystal's error per GPa can be many times that."}, "notes": ["The slopes leave out spin–orbit coupling, which can change them.", "The remaining notes are on the crystal's structure and ground state.", "Without spin–orbit coupling, the gap in r²SCAN of a compound of Pb, Bi or Po can be far wider than the real one, as it is in PbTe and Bi₂Te₃."], "caution": "Some of these results are doubtful; see the notes after them.", "structure": {"cell": {"a": 6.305, "c": 12.529}, "sites": [["Hf", "8c", 0, 0, 0.2428], ["Pd", "8d", 0.2382, 0.25, 0.125], ["Ga", "4a", 0, 0, 0], ["Bi", "4b", 0, 0, 0.5]], "relaxed_in": "r²SCAN", "starting_structure": "a calculated one from the Open Quantum Materials Database"}, "values": {"gap_slope_with_pressure_meV_per_GPa": 6.6, "gap_slope_with_log_volume_eV": -0.83, "least_direct_gap_slope_with_log_volume_eV": -0.83, "hydrostatic_bulk_modulus_GPa": 127}, "ground_state": {"method": "r²SCAN", "program": "dft", "energy_above_hull_meV_per_atom": 11, "band_gap_eV": 0.42, "band_gap_with_spin_orbit_eV": 0.41, "magnetic_order": "none"}, "notes_on_the_results": {"notes": ["With 2% less and more volume (steps of 0.02 in ln V), and the shape and atoms relaxed, the pressure changes by +2.66 and −2.42 GPa, which is a bulk modulus of 127 GPa. Each 1% of volume changes a by 0.33% and c by 0.34%.", "The r²SCAN gap changes by +16 meV when squeezed and by −17 meV when stretched, so dE/d ln V is −0.83 eV and dE/dP is 6.6 meV per GPa.", "The gap stays direct, so the least direct gap has nearly the same slope.", "A slope of under 1 eV in the volume is within the method's error, so even its sign is unsure."]}, "run_times": {"this_property": ["r²SCAN relaxation in a fixed cell, 5 runs (12 atoms, 147 k-points): from 10 s (1 step) to 21 s (4 steps) on 16 vCPUs (AMD EPYC), summing to 77 s.", "r²SCAN single point with band energies, 3 runs (12 atoms, 5×5×5 k-mesh, bands at 31 k-points): 30 to 34 s each on 4 vCPUs (AMD EPYC), summing to 94 s.", "Together these used 27 vCPU-minutes."]}}